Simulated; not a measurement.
{"formula": "NaH", "space_group": "Fm-3m", "property": "spin–orbit splittings at the band edges", "method": {"name": "r²SCAN with spin–orbit coupling", "program": "dft", "known_error": "In our tests on 11 semiconductors with no atom heavier than tellurium, r²SCAN's split-off energies were typically 5% under the measured ones (in Carrier and Wei, arXiv:cond-mat/0403409), while its gaps are usually too narrow, and its spin splittings have had only one test against measurement (Sakano et al., arXiv:1205.3005)."}, "notes": ["The bands, and so the gap, were made self-consistent with spin–orbit coupling, with no atom moved.", "The crystal has an inversion, which with time reversal keeps every level twofold, so no band's spins are split.", "The remaining notes are on the crystal's structure and ground state.", "The gap in r²SCAN is typically 20 to 30% too narrow, by our tests."], "caution": "The crystal's structure or ground state is in some doubt; see the notes after the results.", "structure": {"cell": {"a": 4.796}, "sites": [["Na", "4a", 0, 0, 0], ["H", "4b", 0.5, 0.5, 0.5]], "relaxed_in": "r²SCAN", "starting_structure": "a measured one from the Crystallography Open Database"}, "values": {"r²SCAN_gap_without_the_coupling_eV": 4.4, "r²SCAN_gap_with_the_coupling_eV": 4.4, "valence_top_at": "W", "conduction_bottom_at": "L", "valence_spin_splitting_meV": 0, "valence_spin_splitting_coefficient_α_eV_Å": 0, "conduction_spin_splitting_meV": 0, "conduction_spin_splitting_coefficient_α_eV_Å": 0}, "ground_state": {"method": "r²SCAN", "program": "dft", "energy_above_hull_meV_per_atom": 0, "magnetic_order": "none"}, "notes_on_the_results": {"notes": ["Without the coupling, neither edge is a threefold level that lies clear of the other bands, so no split-off energy is given.", "The remaining notes are on the crystal's structure and ground state.", "Its volume ends 5% smaller than in the measured structure from which it began, which is beyond the usual error."]}, "run_times": {"this_property": ["r²SCAN+SOC single point with band energies (2 atoms, 7×7×7 k-mesh, with a search for the band edges over many further k-points): 4 s on 4 vCPUs (Intel Xeon)."]}}